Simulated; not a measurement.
{"reaction": "Sn(OiPr)4 → Sn(OH)(OiPr)3 + propene", "what": "Loss of an alkene from OiPr in tetraisopropoxotin, in the gas", "ligands": {"OiPr": "isopropoxo", "OH": "hydroxo"}, "about": "Each species is calculated as one uncharged molecule in vacuum, in its lowest form found, whatever its form in a real solid, liquid or vapour. Molecules are chosen to fill series, and some have never been made.", "series": ["Loss of an alkene from OiPr in M(OiPr)4, in the gas", "Loss of an alkene from X in SnX4, in the gas", "Loss of an alkene from OiPr in Sn(OiPr)Z3, in the gas"], "method": {"program": "The DFT code, in Gaussian basis sets, with all electrons and scalar relativity (X2C).", "structures": "Shapes, conformers and spins were searched with the learned potential OrbMol-v2. The lowest few of each spin were then relaxed in PBE0-D3(BJ), which also gave the harmonic vibrations. That used x2c-TZVPPall on C and H, and the energies' basis on other atoms.", "energies": "Single points on those structures, each with a search for lower electronic states, in x2c-TZVPPall (quadruple zeta from K on) with added diffuse functions, and with no counterpoise correction. Open shells are unrestricted, and so is a singlet where that lowers it. Each species has the spin that is lowest in ωB97M-V, which is the main method. ωB97M(2) is a double hybrid.", "thermal_terms": "An ideal gas at 1 bar, of rigid rotors with PBE0-D3(BJ)'s unscaled harmonic vibrations. The entropy of modes under about 100 cm⁻¹ is damped by Grimme's formula. Only one conformer counts, so entropies and free energies of floppy molecules are rough. All the methods share these terms, and the spin–orbit shift.", "charges_and_bond_orders": "Intrinsic charges and spin populations come from the DFT code's own form of intrinsic atomic orbitals, and bond orders are Wiberg–Mayer indices in similar orbitals.", "spin_orbit_coupling": "Its shift is that of self-consistent two-component PBE0, in a triple-zeta basis with spin–orbit core potentials on heavy atoms. A light degenerate radical has its first-order lowering instead, and a free F, Cl or Br atom has its hydride's shift plus that lowering (an atom's from the DFT code's built-in PBE atom)."}, "check_against_measurements": "This kind of step is unchecked, as the check had no such case. On 16 measured enthalpies of reductive elimination (of H2, CH4, SiH4 or a halogen, mostly from groups 13 and 14), ωB97M-V is off by a mean of 11 kJ/mol (3.7%), and passes the marks that were set beforehand.", "check_of_the_search": "Of 139 random reactions that were searched again, with 2.5 times the effort and other random starts, 0 of 263 species and 2 of 32 saddles came out over 4 kJ/mol lower. The largest fall in a barrier was 41 kJ/mol (13%). The reaction enthalpies moved by a mean of 0.1 kJ/mol (0.04%). That leaves out 1 whose repeat hadn't ended.", "products_less_reactants": {"enthalpy_at_298_K_kJ_per_mol": {"ωB97M-V": 65.5, "PBE0-D3(BJ)": 71.8, "r²SCAN-D4": 67.4, "ωB97M(2)": 66.1}, "agreement": "The 4 values agree on its sign. They span 6 kJ/mol, or 10% of ωB97M-V's.", "its_parts_kJ_per_mol": {"ωB97M-V electronic energy": 76.1, "spin–orbit shift": 0.0, "PBE0-D3(BJ) zero-point energy": -13.5, "heating to 298 K": 2.8}, "PBE0-D3(BJ)_entropy_at_298_K_J_per_mol_K": 207, "ωB97M-V_Gibbs_energy_at_1_bar_kJ_per_mol": {"298 K": 4, "500 K": -41, "700 K": -85}, "D3(BJ)_dispersion's_part_of_PBE0's_value_kJ_per_mol": 19.6}, "barrier": {"path": "One step, in the reactant's spin, in which a hydrogen moves from the alkyl group's second carbon to the ligand's donor atom, whose bond to that group breaks. No other mechanism was searched, and one may be faster.", "search": "It's the lowest found in 48 tries with the learned potential OrbMol-v2, refined in PBE0-D3(BJ). Only the potential's own saddle, which lies close by, was followed downhill to both sides.", "check_against_measurements": "This kind of step is unchecked, as the check had no such case. A check on 9 measured activation energies (of β-hydride elimination from alkyls of B, Al and Ga, and of the decay of SiH4, Si2H6 and GeH4) missed its marks, as only 5 gave a saddle in PBE0. With ωB97M-V added for such saddles, 9 of the same cases give one, and ωB97M-V is off by a mean of 10 kJ/mol (6.3%), and most on Si2H6, whose saddle lies under its products. Its changes between like molecules are 83% off, and too few are clear for a verdict.", "from_the_separate_reactants_to_the_saddle_without_tunnelling": {"enthalpy_at_298_K_kJ_per_mol": {"ωB97M-V": 246.5, "PBE0-D3(BJ)": 238.9, "r²SCAN-D4": 223.5, "ωB97M(2)": 244.5}, "agreement": "The 4 values agree on its sign. They span 23 kJ/mol, or 9% of ωB97M-V's.", "its_parts_kJ_per_mol": {"ωB97M-V electronic energy": 267.0, "spin–orbit shift": 0.0, "PBE0-D3(BJ) zero-point energy": -21.4, "heating to 298 K": 0.9}, "PBE0-D3(BJ)_entropy_at_298_K_J_per_mol_K": 22, "ωB97M-V_Gibbs_energy_at_1_bar_kJ_per_mol": {"298 K": 240, "500 K": 236, "700 K": 231}, "D3(BJ)_dispersion's_part_of_PBE0's_value_kJ_per_mol": 3.3}, "saddle_in_PBE0-D3(BJ)": {"imaginary_wavenumber_cm⁻¹": 1700, "breaking": [{"bond": "C–H", "length_Å": 1.317, "order": 0.46}, {"bond": "O–C", "length_Å": 2.019, "order": 0.37}], "forming": [{"bond": "O–H", "length_Å": 1.326, "order": 0.32}], "moving_hydrogen's_intrinsic_charge_e": 0.33, "centre's_intrinsic_charge_e": 1.74, "atoms_Å": "Sn 0.000 0.000 0.000; C 1.601 0.475 3.157; C 1.732 -0.766 2.293; C 0.700 -1.818 2.654; O 1.685 -0.431 0.917; H 1.731 0.231 4.214; H 2.356 1.211 2.879; H 0.612 0.922 3.028; H 2.730 -1.195 2.444; H -0.313 -1.411 2.556; H 0.789 -2.687 2.001; H 0.822 -2.146 3.689; C -1.032 -1.664 -3.063; C -0.508 -2.333 -1.806; C 0.993 -2.543 -1.860; O -0.904 -1.610 -0.652; H -0.809 -2.266 -3.946; H -2.114 -1.535 -3.001; H -0.571 -0.681 -3.187; H -0.989 -3.313 -1.703; H 1.511 -1.589 -2.002; H 1.264 -3.192 -2.695; H 1.355 -2.996 -0.936; C -3.641 0.455 -0.373; C -3.351 0.983 0.978; C -3.253 2.359 1.255; O -1.340 0.852 1.106; H -4.731 0.377 -0.464; H -3.209 -0.532 -0.531; H -3.292 1.139 -1.147; H -3.454 0.290 1.804; H -3.482 3.053 0.453; H -3.448 2.698 2.265; H -1.986 2.007 1.192; C 2.883 1.369 -1.722; C 1.514 2.013 -1.606; C 1.421 2.940 -0.409; O 0.493 1.029 -1.594; H 2.922 0.719 -2.597; H 3.095 0.770 -0.833; H 3.662 2.128 -1.823; H 1.325 2.602 -2.512; H 1.641 2.395 0.516; H 2.145 3.754 -0.487; H 0.422 3.372 -0.331"}}, "rates": {"method": "Transition-state theory for this one path, with no tunnelling or recrossing. It's capped where the step or its reverse would outrun the collisions of hard spheres 5 Å across. It's the forward rate alone, in the high-pressure limit, so a small molecule at a reactor's pressure can be far slower, and a surface far faster. The rates aren't checked against measurements, and an error of 10 kJ/mol changes one 8-fold at 300 °C. The methods share their entropies, whose error can be tenfold too, and isn't in the spread.", "200 °C": {"log10_of_the_rate_per_s": {"ωB97M-V": -13.1, "PBE0-D3(BJ)": -12.2, "r²SCAN-D4": -10.5, "ωB97M(2)": -12.9}, "spread_across_methods_in_powers_of_ten": 2.5, "in_ωB97M-V": {"set_by": "the saddle", "ΔH_kJ_per_mol": 247, "log10_of_the_prefactor_of_exp(−ΔH/RT)_per_s": 14.2}}, "300 °C": {"log10_of_the_rate_per_s": {"ωB97M-V": -8.2, "PBE0-D3(BJ)": -7.5, "r²SCAN-D4": -6.1, "ωB97M(2)": -8.1}, "spread_across_methods_in_powers_of_ten": 2.1, "in_ωB97M-V": {"set_by": "the saddle", "ΔH_kJ_per_mol": 248, "log10_of_the_prefactor_of_exp(−ΔH/RT)_per_s": 14.3}}, "400 °C": {"log10_of_the_rate_per_s": {"ωB97M-V": -4.8, "PBE0-D3(BJ)": -4.2, "r²SCAN-D4": -3.0, "ωB97M(2)": -4.7}, "spread_across_methods_in_powers_of_ten": 1.8, "in_ωB97M-V": {"set_by": "the saddle", "ΔH_kJ_per_mol": 248, "log10_of_the_prefactor_of_exp(−ΔH/RT)_per_s": 14.4}}}, "species": [{"species": "Sn(OiPr)4", "name": "tetraisopropoxotin", "formula": "C12H28O4Sn", "spin": "singlet", "starts_relaxed": {"by the learned potential": 88, "by DFT, until clearly higher": 2}, "in_PBE0-D3(BJ)": {"bonds_to_the_centre": [{"ligand": "OiPr", "count": 4, "distances_Å": {"Sn–O": 1.952}, "bond_order": 0.73, "relaxed_force_constant_N_per_m": 317, "ligand's_intrinsic_charge_e": -0.44}], "angles_degrees": {"O–Sn–O": [107, 108, 114]}, "centre's_charge_e": {"intrinsic": 1.76, "Bader": 2.45}, "dipole_moment_D": 0.01, "highest_filled_level_eV": -7.6, "orbital_gap_eV": 6.78, "zero_point_energy_kJ_per_mol": 1030.3, "entropy_at_298_K_J_per_mol_K": 669, "strongest_harmonic_infrared_bands_[cm⁻¹,km/mol]": [[576, 154], [998, 400], [1163, 468], [1195, 173], [3125, 198]], "atoms_Å": "Sn 0.000 0.000 0.000; C 1.645 0.549 3.178; C 1.810 -0.656 2.273; C 0.844 -1.770 2.626; O 1.706 -0.277 0.907; H 1.819 0.277 4.222; H 2.358 1.328 2.904; H 0.634 0.953 3.090; H 2.833 -1.039 2.376; H -0.190 -1.415 2.571; H 0.958 -2.614 1.943; H 1.014 -2.124 3.645; C -1.121 -1.737 -2.969; C -0.489 -2.365 -1.743; C 1.016 -2.486 -1.875; O -0.862 -1.656 -0.568; H -0.914 -2.333 -3.861; H -2.203 -1.670 -2.846; H -0.725 -0.730 -3.126; H -0.907 -3.369 -1.603; H 1.468 -1.504 -2.053; H 1.281 -3.124 -2.720; H 1.453 -2.910 -0.970; C -3.219 -0.406 1.608; C -2.613 0.894 1.116; C -3.030 1.216 -0.305; O -1.200 0.877 1.265; H -4.310 -0.359 1.585; H -2.906 -0.606 2.634; H -2.896 -1.237 0.976; H -2.948 1.709 1.769; H -2.746 0.405 -0.983; H -4.114 1.334 -0.374; H -2.559 2.138 -0.649; C 2.696 1.602 -1.801; C 1.284 2.129 -1.638; C 1.150 3.038 -0.433; O 0.351 1.058 -1.602; H 2.761 0.958 -2.679; H 2.989 1.024 -0.921; H 3.405 2.424 -1.925; H 1.014 2.700 -2.535; H 1.449 2.513 0.481; H 1.796 3.913 -0.531; H 0.121 3.380 -0.315"}}, {"species": "Sn(OH)(OiPr)3", "name": "hydroxotriisopropoxotin", "formula": "C9H22O4Sn", "spin": "singlet", "starts_relaxed": {"by the learned potential": 68, "by DFT, until clearly higher": 2}, "in_PBE0-D3(BJ)": {"bonds_to_the_centre": [{"ligand": "OH", "count": 1, "distances_Å": {"Sn–O": 1.955}, "bond_order": 0.73, "relaxed_force_constant_N_per_m": 331, "ligand's_intrinsic_charge_e": -0.47}, {"ligand": "OiPr", "count": 3, "distances_Å": {"Sn–O": 1.948}, "bond_order": 0.74, "relaxed_force_constant_N_per_m": 322, "ligand's_intrinsic_charge_e": -0.44}], "angles_degrees": {"O–Sn–O": [103, 108, 109, 113, 115]}, "centre's_charge_e": {"intrinsic": 1.79, "Bader": 2.45}, "dipole_moment_D": 0.8, "highest_filled_level_eV": -7.75, "orbital_gap_eV": 6.67, "zero_point_energy_kJ_per_mol": 807.4, "entropy_at_298_K_J_per_mol_K": 612, "strongest_harmonic_infrared_bands_[cm⁻¹,km/mol]": [[579, 107], [998, 288], [1162, 334], [1195, 134], [3133, 113]], "atoms_Å": "Sn 0.000 0.000 0.000; O -1.856 0.161 -0.594; H -2.200 1.040 -0.420; C 1.510 -2.773 1.763; C 0.154 -2.156 2.044; C -0.960 -2.850 1.285; O 0.176 -0.758 1.786; H 1.744 -2.703 0.698; H 1.525 -3.826 2.051; H 2.286 -2.252 2.326; H -0.056 -2.234 3.117; H -1.919 -2.366 1.474; H -0.760 -2.830 0.208; H -1.037 -3.899 1.580; C 0.718 0.239 -3.204; C 0.758 -1.165 -2.634; C -0.486 -1.959 -2.983; O 0.975 -1.160 -1.229; H 0.661 0.213 -4.294; H 1.608 0.800 -2.918; H -0.165 0.777 -2.844; H 1.634 -1.681 -3.044; H -1.377 -1.467 -2.585; H -0.424 -2.964 -2.561; H -0.598 -2.048 -4.065; C 2.925 1.349 0.617; C 1.740 2.274 0.812; C 1.380 2.438 2.276; O 0.611 1.849 0.060; H 3.813 1.743 1.113; H 2.720 0.363 1.050; H 3.149 1.223 -0.443; H 1.993 3.257 0.396; H 1.122 1.471 2.714; H 0.526 3.108 2.382; H 2.219 2.858 2.836"}}, {"species": "propene", "name": "propene", "formula": "C3H6", "smiles": "C=CC", "spin": "singlet"}], "run_times": ["search over shapes, conformers and spins, with the learned potential OrbMol-v2, 3 runs (9 to 45 atoms): 18 to 1,500 s each on 4 vCPUs (AMD EPYC).", "PBE0-D3(BJ) relaxations and vibrations, in the DFT code, 2 runs (36 to 45 atoms): 489 to 1,113 s each on 16 vCPUs (AMD EPYC).", "single points in four functionals, with PBE0's charges and bond orders, in the DFT code, 3 runs (36 to 45 atoms): 242 to 441 s each on 16 vCPUs (AMD EPYC).", "PBE0-D3(BJ) relaxations and vibrations, in the DFT code (9 atoms): 12 s on 4 vCPUs (AMD EPYC).", "single points in four functionals, with PBE0's charges and bond orders, in the DFT code (9 atoms): 27 s on 4 vCPUs (AMD EPYC).", "PBE0 single points without and with spin–orbit coupling, in the DFT code, 3 runs (36 to 45 atoms): 31 to 51 s each on 16 vCPUs (AMD EPYC).", "PBE0 single points without and with spin–orbit coupling, in the DFT code (9 atoms): 4 s on 4 vCPUs (AMD EPYC).", "search for the saddle point, with the learned potential OrbMol-v2 (45 atoms): 3,167 s on 4 vCPUs (AMD EPYC).", "PBE0-D3(BJ) saddle search and vibrations, in the DFT code (45 atoms): 681 s on 16 vCPUs (AMD EPYC)."]}